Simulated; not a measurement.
{"formula": "YNiGa2Al2", "space_group": "Cmcm", "property": "electric field gradients and quadrupole couplings", "method": {"name": "r²SCAN", "program": "our DFT code", "known_error": "In our tests on 74 crystals, 83 quadrupole couplings of various elements lay typically 10% from the measured ones, and within 25% four times in five, though small ones can be far off."}, "notes": ["The gradients are for atoms at rest. Vzz is the tensor's principal value of largest size. A coupling is the size of eQVzz/h, for the isotope's tabulated quadrupole moment Q (Stone, IAEA, INDC(NDS)-0833, 2021). A site's number counts its element's sites in the structure's order.", "The gradient at Ni is less sure than the known error says. In our repeats of gradients over 0.3 × 10²¹ V/m² that passed our other checks, our DFT code's and VASP's sizes differed by over a quarter at 17 of 48 sites of Ni and 12 of 44 of Ir, against 4% of all others."], "caution": "Some of these results are doubtful; see the notes after them.", "structure": {"cell": {"a": 4.02, "b": 15.195, "c": 6.664}, "sites": [["Y", "4c", 0, 0.385, 0.25], ["Ni", "4c", 0, 0.7271, 0.25], ["Ga", "4a", 0, 0, 0], ["Ga", "4c", 0, 0.5755, 0.25], ["Al", "8f", 0, 0.1901, 0.0541]], "relaxed_in": "r²SCAN", "starting_structure": "a calculated one from the Open Quantum Materials Database"}, "values": {"sites": {"Y": {"Vzz_1e21_V_per_m2": 6.88, "asymmetry": 0.27}, "Ni": {"Vzz_1e21_V_per_m2": 2.39, "asymmetry": 0.54, "isotope": "61Ni", "quadrupole_coupling_size_MHz": 9.35, "highest_NQR_line_MHz": 4.9}, "Ga1": {"Vzz_1e21_V_per_m2": -7.51, "asymmetry": 0.69, "isotope": "69Ga", "quadrupole_coupling_size_MHz": 31.0, "highest_NQR_line_MHz": 16.7}, "Ga2": {"Vzz_1e21_V_per_m2": -11.9, "asymmetry": 0.07, "isotope": "69Ga", "quadrupole_coupling_size_MHz": 49.2, "highest_NQR_line_MHz": 24.6}, "Al": {"Vzz_1e21_V_per_m2": 2.41, "asymmetry": 0.66, "Vzz_axis": "along b", "isotope": "27Al", "quadrupole_coupling_size_MHz": 8.55, "highest_NQR_line_MHz": 2.4}}}, "ground_state": {"method": "r²SCAN", "program": "our DFT code", "energy_above_hull_meV_per_atom": 50, "magnetic_order": "none"}, "notes_on_the_results": {"notes": ["By Löwdin's projections, Al's p orbital along the axis of Vzz holds 0.68 electrons, and the two across it 0.81 each on average. These counts move charge from anions to cations, so they compare only between sites with like neighbours, and to about 0.03 electron. In our tests an imbalance of under 0.2 electron followed the gradient poorly.", "At Y, Ni, Ga1 and Ga2, a coarser mesh of k-points may change the gradient by up to a quarter, or by 0.04 × 10²¹ V/m² where it is small."]}, "run_times": {"this_property": ["Our DFT code, r²SCAN single point with electric field gradients, 2 runs (12 atoms): 12 s (480 k-points) and 19 s (1,080 k-points) on 16 vCPUs (AMD EPYC).", "Our DFT code, r²SCAN single point (12 atoms, 480 k-points): 16 s on 16 vCPUs (AMD EPYC).", "Together these used 13 vCPU-minutes."]}}